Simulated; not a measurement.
{"material": "amorphous Er₀.₆Sc₀.₄O₁.₅ on InAlAs₂", "family": "amorphous insulators on silicon, germanium and other cubic channels", "design": {"channel": "InAlAs2", "host": "Er", "guest": "Sc", "share": 0.4, "nitrogen": 0}, "what": "one cell of amorphous Er₀.₆Sc₀.₄O₁.₅", "formula": "Er24Sc16O60", "method": "Quenched from the melt with the learned potential PET-MAD, which also gave the vibrations, and relaxed with its cell in r²SCAN (our DFT code). The gap with vibrations is from one snapshot, so its difference from the gap at rest is noisy. A gap is at Γ. It passes over one filled level for every 20 anions, and up to as many empty ones that are spread over fewer than ten atoms. The optical permittivity is from r²SCAN in VASP.", "check_against_measurements": {"summary": "This method failed its check, against internal photoemission from one group on 12 channels and photoemission from seven groups on silicon. Between channels, a change in the insulator's conduction edge over the channel's valence edge was 0.68 eV off (root mean square), where 0.5 was allowed and predicting no change gives 0.70. A change of insulator was 0.69 eV off for electrons, against 0.64, and 0.87 for holes, against 0.92. Without silica, both were about twice as far off as predicting no change. Against internal photoemission, the conduction edges of insulators other than silica lay 0.5 eV too low on silicon, on average, and 0.5 eV too high on germanium. Barriers for holes were 0.7 eV too high on average, and Al₂O₃'s and HfO₂'s on silicon 0.9 to 2.3 eV too high. Nine of the alloy channels weren't compared, SiGe among them. The channel's gap, which the barrier for electrons subtracts, is unchecked, as are the density, the permittivity and the bonds.", "properties": {}}, "known_limit": "Where our DFT code holds a lanthanide's 4f shell in the core, it uses pslibrary's PAW files with an added f projector. That projector was set by agreement with VASP, so a repeat in VASP isn't wholly independent.", "caveats": ["The learned potential treated Er as Y. DFT has Er with its 4f shell in the core, so the edges leave out any 4f levels.", "By our own rule, a cell is partly crystallised if its cations' strongest Bragg peak is over half a perfect crystal's. Glassy ones have 0.15 to 0.4 of it, and some lie between.", "The hybrid's gaps of these glasses can miss those of real films by about 2 eV either way. Silica's is 9.9 eV against a measured 8.9 (Afanas'ev and Stesmans, 2000)."], "quench_ps": 14.4, "partly_crystallised": false, "density_g_cm3": 6.926, "optical_permittivity_zz": 3.91, "gap_ev": {"r2scan": 4.045, "hse06": 5.072, "dielectric_dependent_pbe0": 5.864, "dielectric_dependent_pbe0_with_vibrations": 5.74}, "cations": {"Er": {"anions_around": 6.292, "median_bond_angstrom": 2.257}, "Sc": {"anions_around": 5.562, "median_bond_angstrom": 2.082}}, "largest_force_left_ev_angstrom": 0.021, "structure_from_learned_potential": {"lattice_angstrom": [[11.224, 0.0, 0.0], [0.0, 11.224, 0.0], [0.0, 0.0, 11.224]], "sites_fractional": [["O", 0.1233, 0.3469, 0.0083], ["Er", 0.6278, 0.1431, 0.5056], ["Er", 0.5869, 0.6314, 0.7595], ["O", 0.8687, 0.7545, 0.069], ["Er", 0.374, 0.9722, 0.4603], ["O", 0.3916, 0.4267, 0.421], ["Sc", 0.7467, 0.0029, 0.3008], ["Er", 0.7501, 0.4521, 0.54], ["O", 0.0375, 0.2063, 0.5035], ["Sc", 0.3008, 0.5432, 0.7614], ["Er", 0.14, 0.129, 0.3322], ["O", 0.1727, 0.6049, 0.888], ["O", 0.3468, 0.6514, 0.0644], ["O", 0.3573, 0.9621, 0.6551], ["O", 0.5343, 0.9287, 0.9582], ["Er", 0.9697, 0.8953, 0.1842], ["O", 0.9945, 0.2812, 0.2522], ["O", 0.4713, 0.7925, 0.4849], ["Er", 0.989, 0.9674, 0.5133], ["O", 0.5792, 0.6828, 0.9719], ["O", 0.2895, 0.6505, 0.3371], ["Er", 0.7196, 0.3314, 0.2023], ["O", 0.1072, 0.811, 0.2777], ["O", 0.8064, 0.2449, 0.5709], ["O", 0.0744, 0.8669, 0.0157], ["O", 0.2314, 0.6548, 0.602], ["O", 0.3394, 0.4233, 0.9001], ["O", 0.8213, 0.9816, 0.8991], ["O", 0.9722, 0.7815, 0.5473], ["Er", 0.6548, 0.7803, 0.429], ["Sc", 0.028, 0.6961, 0.9425], ["Sc", 0.9986, 0.9625, 0.8663], ["O", 0.5278, 0.2211, 0.1892], ["O", 0.1066, 0.4839, 0.4019], ["O", 0.6203, 0.4207, 0.05], ["O", 0.7258, 0.1807, 0.3381], ["Sc", 0.0182, 0.225, 0.0799], ["O", 0.9266, 0.5074, 0.6017], ["Er", 0.5181, 0.5728, 0.1244], ["Sc", 0.9811, 0.4686, 0.2602], ["O", 0.9287, 0.6262, 0.3247], ["O", 0.3505, 0.876, 0.1271], ["O", 0.7262, 0.7794, 0.7798], ["Sc", 0.7423, 0.1262, 0.9767], ["Er", 0.2229, 0.0073, 0.0394], ["O", 0.5685, 0.9748, 0.3401], ["Sc", 0.4092, 0.3376, 0.5883], ["Er", 0.8901, 0.6733, 0.6913], ["Er", 0.7508, 0.9541, 0.7025], ["O", 0.4322, 0.1721, 0.4798], ["Er", 0.2099, 0.2709, 0.8416], ["Sc", 0.257, 0.4664, 0.2981], ["O", 0.7946, 0.8309, 0.2875], ["Er", 0.499, 0.0183, 0.1596], ["O", 0.9297, 0.0422, 0.3408], ["O", 0.6945, 0.6427, 0.5727], ["Sc", 0.891, 0.2301, 0.3988], ["Sc", 0.4009, 0.2462, 0.3173], ["O", 0.2954, 0.9103, 0.8835], ["O", 0.8444, 0.4911, 0.1339], ["O", 0.6148, 0.084, 0.6982], ["O", 0.2488, 0.3933, 0.6664], ["Sc", 0.2441, 0.735, 0.1904], ["Er", 0.4413, 0.0513, 0.814], ["O", 0.3721, 0.4314, 0.1535], ["O", 0.1758, 0.9779, 0.4657], ["Er", 0.2459, 0.8197, 0.7196], ["O", 0.7463, 0.9585, 0.5084], ["Er", 0.3947, 0.6183, 0.4986], ["Er", 0.6195, 0.2824, 0.7614], ["Sc", 0.2305, 0.4996, 0.0262], ["Er", 0.0866, 0.6805, 0.4273], ["Er", 0.4543, 0.3016, 0.0205], ["Er", 0.7103, 0.8317, 0.9783], ["O", 0.9391, 0.0243, 0.6958], ["O", 0.8201, 0.3997, 0.3649], ["O", 0.3359, 0.1501, 0.9689], ["O", 0.8354, 0.2497, 0.0658], ["Er", 0.0813, 0.3906, 0.5736], ["O", 0.9076, 0.5898, 0.8707], ["O", 0.4194, 0.2388, 0.7457], ["Sc", 0.8037, 0.6589, 0.2115], ["O", 0.4537, 0.5156, 0.6594], ["O", 0.6902, 0.4681, 0.7823], ["O", 0.7088, 0.008, 0.1212], ["O", 0.0837, 0.1101, 0.913], ["Er", 0.8117, 0.4366, 0.9375], ["O", 0.1356, 0.56, 0.1695], ["O", 0.2336, 0.2908, 0.3052], ["O", 0.0784, 0.0715, 0.1543], ["O", 0.8002, 0.2441, 0.8364], ["Sc", 0.4122, 0.7896, 0.9608], ["O", 0.63, 0.639, 0.2716], ["O", 0.5829, 0.1807, 0.9317], ["Sc", 0.9164, 0.2049, 0.7069], ["O", 0.3353, 0.0772, 0.2733], ["O", 0.3968, 0.7061, 0.7941], ["O", 0.5917, 0.3289, 0.5709], ["O", 0.0418, 0.3098, 0.7488], ["O", 0.0325, 0.7991, 0.7911]]}, "structure_after_r2scan": {"lattice_angstrom": [[11.127, -0.094, 0.153], [-0.094, 11.104, 0.056], [0.153, 0.056, 11.052]], "sites_fractional": [["O", 0.1262, 0.3441, 0.0027], ["Er", 0.6273, 0.1417, 0.5071], ["Er", 0.5882, 0.6298, 0.7584], ["O", 0.8674, 0.7578, 0.0662], ["Er", 0.3771, 0.9733, 0.462], ["O", 0.4093, 0.4419, 0.4078], ["Sc", 0.7365, 0.0014, 0.2981], ["Er", 0.7605, 0.4529, 0.5353], ["O", 0.0277, 0.1926, 0.5078], ["Sc", 0.3016, 0.5446, 0.7573], ["Er", 0.1422, 0.1348, 0.33], ["O", 0.1782, 0.6091, 0.8892], ["O", 0.347, 0.6469, 0.0745], ["O", 0.359, 0.9626, 0.6542], ["O", 0.5359, 0.9321, 0.956], ["Er", 0.967, 0.8953, 0.1878], ["O", 0.0098, 0.2826, 0.2517], ["O", 0.4771, 0.7957, 0.487], ["Er", 0.9956, 0.9679, 0.508], ["O", 0.5786, 0.6848, 0.9855], ["O", 0.2784, 0.6512, 0.3416], ["Er", 0.7125, 0.3318, 0.2036], ["O", 0.0956, 0.8107, 0.288], ["O", 0.8023, 0.2458, 0.5721], ["O", 0.0789, 0.8639, 0.022], ["O", 0.2338, 0.6571, 0.6051], ["O", 0.3436, 0.4238, 0.8977], ["O", 0.8222, 0.9824, 0.8965], ["O", 0.9648, 0.784, 0.5521], ["Er", 0.6613, 0.7737, 0.4362], ["Sc", 0.0277, 0.6935, 0.948], ["Sc", 0.0008, 0.9599, 0.8656], ["O", 0.5331, 0.2249, 0.1843], ["O", 0.0959, 0.4867, 0.3978], ["O", 0.6158, 0.4261, 0.0533], ["O", 0.7235, 0.1798, 0.3369], ["Sc", 0.0165, 0.2218, 0.0752], ["O", 0.9379, 0.5044, 0.5972], ["Er", 0.5134, 0.5705, 0.1344], ["Sc", 0.9762, 0.471, 0.256], ["O", 0.9166, 0.6256, 0.329], ["O", 0.3475, 0.8791, 0.1312], ["O", 0.7287, 0.7761, 0.7841], ["Sc", 0.7409, 0.1276, 0.9732], ["Er", 0.2238, 0.0094, 0.0422], ["O", 0.5554, 0.9815, 0.3339], ["Sc", 0.4153, 0.3416, 0.5812], ["Er", 0.8912, 0.666, 0.6955], ["Er", 0.7542, 0.9488, 0.6994], ["O", 0.4387, 0.1711, 0.472], ["Er", 0.2161, 0.2693, 0.8371], ["Sc", 0.2542, 0.4667, 0.3073], ["O", 0.7886, 0.8302, 0.285], ["Er", 0.4956, 0.0248, 0.1535], ["O", 0.9249, 0.0399, 0.3401], ["O", 0.7049, 0.6411, 0.5786], ["Sc", 0.8899, 0.225, 0.3949], ["Sc", 0.4012, 0.2549, 0.3137], ["O", 0.2978, 0.9104, 0.8871], ["O", 0.8398, 0.4914, 0.1315], ["O", 0.6206, 0.0805, 0.7011], ["O", 0.254, 0.3939, 0.6607], ["Sc", 0.2331, 0.7363, 0.1924], ["Er", 0.4435, 0.0518, 0.8136], ["O", 0.3578, 0.4129, 0.159], ["O", 0.1816, 0.9849, 0.4583], ["Er", 0.2505, 0.816, 0.7275], ["O", 0.7343, 0.9554, 0.5056], ["Er", 0.3944, 0.6246, 0.4942], ["Er", 0.6272, 0.2803, 0.7538], ["Sc", 0.23, 0.4978, 0.0261], ["Er", 0.074, 0.6761, 0.4341], ["Er", 0.4546, 0.304, 0.0155], ["Er", 0.7089, 0.8345, 0.9802], ["O", 0.9408, 0.0187, 0.6916], ["O", 0.8215, 0.3948, 0.3599], ["O", 0.3384, 0.1507, 0.9641], ["O", 0.8317, 0.2503, 0.0708], ["Er", 0.0952, 0.3754, 0.56], ["O", 0.9093, 0.5831, 0.8739], ["O", 0.4249, 0.2391, 0.7396], ["Sc", 0.7971, 0.6575, 0.2092], ["O", 0.4578, 0.5222, 0.6518], ["O", 0.6871, 0.4678, 0.7851], ["O", 0.7028, 0.006, 0.1174], ["O", 0.0879, 0.1087, 0.9123], ["Er", 0.804, 0.4344, 0.9389], ["O", 0.1262, 0.5668, 0.1636], ["O", 0.2332, 0.2962, 0.38], ["O", 0.0749, 0.0702, 0.1548], ["O", 0.8048, 0.2489, 0.8355], ["Sc", 0.4139, 0.7892, 0.966], ["O", 0.6244, 0.6348, 0.2799], ["O", 0.5825, 0.1853, 0.9281], ["Sc", 0.9213, 0.2015, 0.6995], ["O", 0.3241, 0.1007, 0.2482], ["O", 0.4027, 0.7077, 0.7961], ["O", 0.5968, 0.3322, 0.5649], ["O", 0.0532, 0.3006, 0.7399], ["O", 0.0372, 0.7964, 0.7926]]}, "run_times": ["r²SCAN and HSE06 on the channel's crystal in our DFT code (8 atoms): 322 s on 16 vCPUs (Intel Xeon).", "melt, quench and vibrations of the glass with PET-MAD, 6 runs (100 atoms): 1,440 to 1,552 s each on 4 vCPUs (AMD EPYC).", "r²SCAN relaxation of the glass in our DFT code, 6 runs (100 atoms): 125 to 453 s each on 16 vCPUs (AMD EPYC, Intel Xeon).", "levels of the glass in our DFT code, once with HSE06 and twice with dielectric-dependent PBE0, 6 runs (100 atoms): 222 to 669 s each on 16 vCPUs (AMD EPYC, Intel Xeon).", "melt and quench of the insulator on the channel with PET-MAD, 10 runs (240 atoms): 545 to 1,238 s each on 16 vCPUs (AMD EPYC, Intel Xeon).", "r²SCAN relaxation of the stack in our DFT code, 10 runs (240 atoms): 310 to 1,256 s each on 16 vCPUs (Intel Xeon)."]}